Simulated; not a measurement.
{"material": "amorphous SiO₂/largely crystalline HfO₂ with an oxide layer of 75% Nb and 25% La", "family": "dipole layers between amorphous silica and largely crystalline hafnia", "design": {"dopant": "Nb", "codopant": "La", "share": 25}, "added_cations_1e14_per_cm2": {"La": 1.81, "Nb": 5.44}, "method": "Learned potentials made this structure. NEP89 quenched the two films, and PET-MAD relaxed them, and then, with every mass set to 25 u, melted the middle of the stack at 5000 K, held it at 3200 K for 4.5 ps, cooled it to 1400 K in 9 ps and then to 100 K, and relaxed it. r²SCAN at 500 eV (PAW, Γ point, dipole correction) then relaxed it for up to 12 steps, towards 0.12 eV/Å. Atoms tagged 0 stayed where the potentials put them, and those tagged 2 moved as one body. The undoped stacks' and crystalline oxides' values were calculated beforehand in the DFT code, with the same PAW files. A threshold shift is the vacuum step of a blank, which is the same stack with a layer of HfO₂, less this stack's.", "check_against_measurements": "This method missed its check: for six elements, differences between mean shifts were 0.32 V off, where 0.25 was allowed and predicting no change gives 0.44. That supports a large change's direction, and not its size. The other quantities are unchecked. No measured shift was compared for Nb.", "limits": "There is no silicon channel, gate metal or fixed charge, and the layer was put at the interface by hand. The potentials have no explicit long-range electrostatics. PET-MAD's energies favour large dipoles more than r²SCAN's do, so it probably exaggerates differences between layers. The slab's free faces can set its gap. The melt's height is fixed by an assumed volume for each oxide, which the added thickness mostly repeats.", "note": "This is one small glass. Its step scatters from glass to glass by 0.6 to 1.2 V, depending on the layer, so only the mean of many is a prediction. A state's shares are as the DFT code divides it among the atoms, and another division would give other shares.", "zero_of_the_shifts": "The blank only adds HfO₂ to HfO₂, which should shift nothing, yet its vacuum step lies 0.26 ± 0.05 V from that of the stack with no layer, for an unknown cause. So the zero of these shifts is unsure by about that much, and those from the blank were mostly more negative than the measured ones. This layer's mean shift is negative from the blank and positive from the stack with no layer, so the calculation doesn't show which way it moves a threshold.", "threshold_shift_of_all_cells_V": {"mean": -0.256, "standard_error": 0.071, "cells": 127, "mean_from_the_stack_with_no_layer": 0.009}, "r2SCAN": {"vacuum_step_hafnia_less_silica_eV": -1.031, "slab_gap_eV": 3.216, "highest_filled_state_shares": {"Si": 0.0, "O": 0.92, "Hf": 0.04, "Nb": 0.03, "La": 0.0}, "lowest_empty_state_shares": {"Si": 0.02, "O": 0.34, "Hf": 0.0, "Nb": 0.63, "La": 0.02}, "threshold_shift_V": -0.991, "largest_force_left_eV_per_angstrom": 0.667, "dopants": {"La": {"effective_coordination_number": 5.67, "oxygen_bond_angstrom": 2.454, "share_of_its_oxygens_on_Si": 0.27, "share_of_its_oxygens_on_Hf": 0.55}, "Nb": {"effective_coordination_number": 4.61, "oxygen_bond_angstrom": 1.912, "share_of_its_oxygens_on_Si": 0.36, "share_of_its_oxygens_on_Hf": 0.27}}, "Si_O_Si_bridges": 43, "oxygens_on_one_Si": 10, "O_O_bonds": 0}, "structure_from_the_learned_potentials": {"cell_angstrom": [10.5, 10.5, 30.0], "elements": "Si O Si O Si O Si Si O O O Si O Si O O O Si O O O O Si O Si O O O O Si O O O O O O Si Si Si Si Si O O O O O Si O O O O O O O O O Si O O O Si Si O O O Si O Si O O Si Si O O Hf Hf O O Hf O Hf O O O O Hf Hf O Hf O Hf O O Hf O O O O O Hf O Hf O O O O Hf O O O O Hf O O Hf O O Hf Hf O O Hf O Hf Hf O Hf O O O Hf O O O Hf O O O O O O Hf Hf O O O O Nb O Nb O O O O O La Nb O O Nb O O O Nb La Nb O O O O", "tags": "01010000111111011111110110011001001011101000011110000010000101001101001012122112212112211222111221112121111122121111221112221212122122122212122211111111111111111111111111", "positions_angstrom": [[3.743, 9.258, 7.409], [5.191, 3.529, 11.277], [0.996, 9.025, 6.568], [3.634, 1.527, 10.914], [5.669, 6.847, 7.575], [3.729, 0.395, 7.622], [1.188, 6.043, 6.248], [9.689, 3.949, 6.017], [7.7, 9.475, 12.883], [0.34, 8.93, 16.091], [8.884, 6.136, 12.921], [8.713, 1.172, 9.438], [1.613, 8.339, 10.852], [1.428, 3.949, 10.918], [6.398, 7.084, 9.0], [6.51, 7.232, 13.227], [3.339, 10.467, 15.998], [7.308, 5.985, 12.566], [0.26, 4.424, 9.935], [8.756, 10.442, 10.475], [5.03, 2.973, 14.011], [1.216, 2.385, 11.361], [3.985, 4.706, 6.37], [7.125, 2.277, 12.431], [2.107, 1.036, 11.143], [5.349, 4.508, 5.444], [6.988, 3.467, 7.277], [8.843, 2.46, 10.41], [1.894, 10.494, 12.364], [10.188, 5.199, 8.682], [9.614, 4.097, 7.644], [10.111, 9.027, 12.273], [8.946, 6.193, 8.967], [3.477, 3.138, 6.608], [1.188, 4.997, 12.139], [4.702, 2.614, 8.69], [5.936, 3.337, 12.701], [7.032, 8.538, 14.049], [4.142, 2.91, 10.209], [4.295, 1.884, 7.305], [8.684, 2.35, 11.997], [2.595, 9.152, 6.26], [4.532, 5.652, 7.62], [8.241, 4.316, 5.311], [0.747, 9.041, 8.178], [2.88, 3.961, 10.175], [1.042, 7.832, 15.177], [8.202, 8.028, 10.71], [0.92, 1.58, 14.9], [8.18, 1.117, 6.273], [0.695, 7.567, 5.901], [9.844, 1.242, 8.282], [0.072, 10.287, 6.079], [0.232, 5.026, 5.43], [1.703, 0.214, 9.808], [2.716, 5.594, 5.844], [6.854, 4.629, 6.126], [5.634, 1.477, 6.493], [7.288, 1.22, 8.684], [6.634, 4.694, 13.229], [9.772, 1.103, 6.631], [8.68, 9.281, 11.603], [5.046, 8.304, 7.072], [3.22, 8.6, 8.802], [7.207, 5.708, 10.979], [7.718, 6.759, 9.858], [6.85, 6.189, 6.636], [1.799, 9.131, 9.431], [0.929, 5.877, 7.859], [10.278, 2.436, 5.833], [1.211, 9.012, 12.312], [7.044, 1.832, 7.188], [4.541, 9.969, 19.088], [3.073, 3.08, 22.676], [5.226, 1.531, 18.941], [1.824, 6.572, 24.262], [5.928, 4.826, 24.686], [9.392, 3.09, 19.087], [2.92, 10.131, 20.491], [0.678, 4.823, 24.689], [1.825, 3.074, 24.262], [4.239, 1.388, 20.911], [8.323, 3.074, 22.677], [9.394, 1.29, 21.001], [9.499, 3.571, 12.725], [9.736, 8.322, 23.158], [7.075, 3.075, 24.263], [0.64, 4.937, 17.249], [2.815, 3.053, 20.574], [0.68, 8.323, 24.683], [4.487, 8.326, 23.158], [5.602, 10.076, 22.873], [4.229, 4.838, 21.092], [5.455, 4.838, 19.462], [1.69, 1.297, 20.888], [0.68, 1.325, 24.685], [8.322, 6.577, 22.676], [1.36, 3.087, 19.128], [9.337, 6.585, 18.814], [5.316, 8.074, 19.162], [3.121, 4.828, 24.634], [8.076, 6.538, 20.451], [0.35, 6.571, 22.873], [6.689, 6.417, 18.808], [4.231, 8.267, 20.966], [9.292, 9.954, 18.994], [8.092, 10.071, 20.608], [6.951, 4.842, 20.848], [0.353, 3.075, 22.872], [3.071, 10.074, 22.675], [4.966, 8.161, 17.09], [9.737, 4.822, 23.159], [3.03, 1.227, 18.364], [9.457, 4.931, 20.954], [0.279, 1.367, 19.397], [9.451, 8.247, 21.02], [8.372, 1.328, 24.634], [1.824, 10.073, 24.26], [0.305, 8.303, 19.509], [1.719, 8.349, 20.952], [2.739, 3.044, 16.263], [9.738, 1.325, 23.159], [5.929, 1.324, 24.688], [7.073, 6.575, 24.261], [7.995, 3.016, 20.472], [3.122, 8.325, 24.633], [2.78, 6.575, 20.632], [3.121, 1.326, 24.628], [4.166, 5.04, 16.495], [8.369, 4.826, 24.631], [4.487, 4.826, 23.159], [1.7, 4.82, 20.846], [8.372, 8.325, 24.634], [8.321, 10.076, 22.677], [0.281, 4.8, 19.345], [5.601, 3.075, 22.874], [3.072, 6.575, 22.676], [5.93, 8.327, 24.685], [6.959, 8.411, 20.367], [0.348, 10.074, 22.873], [1.355, 6.635, 19.131], [4.489, 1.325, 23.157], [7.075, 10.075, 24.263], [5.601, 6.577, 22.871], [8.551, 1.526, 15.534], [6.896, 1.105, 20.247], [2.214, 7.012, 15.97], [5.11, 9.804, 16.374], [6.589, 3.181, 18.981], [5.175, 3.547, 15.865], [9.643, 4.164, 15.055], [7.903, 8.101, 15.363], [10.382, 6.673, 14.889], [1.614, 8.244, 13.681], [4.113, 6.455, 19.105], [8.542, 5.922, 16.507], [10.425, 5.186, 13.579], [6.775, 4.373, 16.151], [5.816, 9.467, 14.653], [2.187, 1.341, 16.733], [9.415, 1.188, 12.864], [0.386, 1.154, 17.357], [1.675, 4.766, 14.54], [2.206, 5.099, 16.237], [8.922, 10.089, 16.639], [9.817, 2.237, 14.47], [1.34, 9.969, 19.154], [4.136, 3.329, 19.051], [5.224, 1.983, 16.837], [6.526, 10.398, 17.452]]}, "structure_after_r2SCAN": {"cell_angstrom": [10.5, 10.5, 30.0], "elements": "Si O Si O Si O Si Si O O O Si O Si O O O Si O O O O Si O Si O O O O Si O O O O O O Si Si Si Si Si O O O O O Si O O O O O O O O O Si O O O Si Si O O O Si O Si O O Si Si O O Hf Hf O O Hf O Hf O O O O Hf Hf O Hf O Hf O O Hf O O O O O Hf O Hf O O O O Hf O O O O Hf O O Hf O O Hf Hf O O Hf O Hf Hf O Hf O O O Hf O O O Hf O O O O O O Hf Hf O O O O Nb O Nb O O O O O La Nb O O Nb O O O Nb La Nb O O O O", "tags": "01010000111111011111110110011001001011101000011110000010000101001101001012122112212112211222111221112121111122121111221112221212122122122212122211111111111111111111111111", "positions_angstrom": [[3.743, 9.258, 7.409], [5.26, 3.448, 11.317], [0.996, 9.025, 6.568], [3.667, 1.508, 10.878], [5.669, 6.847, 7.575], [3.729, 0.395, 7.622], [1.188, 6.043, 6.248], [9.689, 3.949, 6.017], [7.782, 9.493, 12.769], [0.778, 8.314, 16.479], [8.862, 6.116, 12.924], [8.719, 1.167, 9.422], [1.69, 8.359, 10.884], [1.501, 4.001, 10.89], [6.398, 7.084, 9.0], [6.541, 7.249, 13.187], [3.57, 9.907, 15.86], [7.295, 5.963, 12.559], [0.316, 4.397, 9.891], [8.835, 10.42, 10.422], [5.262, 2.759, 14.055], [1.298, 2.438, 11.358], [3.985, 4.706, 6.37], [7.258, 2.245, 12.432], [2.137, 1.055, 11.129], [5.349, 4.508, 5.444], [6.988, 3.467, 7.277], [8.875, 2.451, 10.375], [1.958, 10.517, 12.354], [10.188, 5.199, 8.682], [9.614, 4.097, 7.644], [10.185, 8.994, 12.247], [8.946, 6.193, 8.967], [3.477, 3.138, 6.608], [1.245, 5.138, 12.036], [4.702, 2.614, 8.69], [6.045, 3.259, 12.725], [7.208, 8.528, 13.947], [4.196, 2.902, 10.227], [4.295, 1.884, 7.305], [8.793, 2.324, 11.966], [2.595, 9.152, 6.26], [4.532, 5.652, 7.62], [8.241, 4.316, 5.311], [0.747, 9.041, 8.178], [2.971, 3.996, 10.192], [1.337, 7.555, 15.187], [8.269, 8.008, 10.662], [1.174, 1.334, 14.726], [8.18, 1.117, 6.273], [0.695, 7.567, 5.901], [9.844, 1.242, 8.282], [0.072, 10.287, 6.079], [0.232, 5.026, 5.43], [1.69, 0.226, 9.806], [2.716, 5.594, 5.844], [6.854, 4.629, 6.126], [5.634, 1.477, 6.493], [7.288, 1.22, 8.684], [6.633, 4.674, 13.245], [9.772, 1.103, 6.631], [8.777, 9.257, 11.531], [5.046, 8.304, 7.072], [3.22, 8.6, 8.802], [7.192, 5.7, 10.971], [7.717, 6.746, 9.856], [6.85, 6.189, 6.636], [1.805, 9.138, 9.444], [0.929, 5.877, 7.859], [10.278, 2.436, 5.833], [1.284, 9.036, 12.352], [7.044, 1.832, 7.188], [4.901, 9.624, 18.636], [3.745, 2.725, 22.31], [6.014, 1.117, 18.728], [2.496, 6.217, 23.897], [6.6, 4.472, 24.32], [10.027, 2.766, 18.793], [3.43, 9.786, 20.164], [1.35, 4.468, 24.323], [2.497, 2.719, 23.897], [4.904, 1.047, 20.506], [8.995, 2.719, 22.311], [10.084, 0.902, 20.638], [9.597, 3.587, 12.585], [10.408, 7.967, 22.792], [7.747, 2.72, 23.897], [1.029, 4.498, 16.942], [3.507, 2.754, 20.177], [1.352, 7.968, 24.317], [5.159, 7.971, 22.792], [6.274, 9.721, 22.507], [4.925, 4.386, 20.675], [6.121, 4.468, 19.005], [2.371, 1.035, 20.609], [1.352, 0.97, 24.32], [8.994, 6.222, 22.31], [1.992, 2.871, 18.822], [9.894, 6.177, 18.475], [5.925, 7.79, 18.868], [3.793, 4.473, 24.269], [8.704, 6.218, 20.14], [1.022, 6.216, 22.507], [7.314, 6.148, 18.444], [4.861, 7.975, 20.632], [9.753, 9.443, 18.573], [8.768, 9.673, 20.266], [7.595, 4.514, 20.421], [1.024, 2.72, 22.506], [3.743, 9.719, 22.309], [5.634, 7.886, 16.807], [10.409, 4.468, 22.794], [3.183, 0.943, 18.05], [10.089, 4.588, 20.65], [0.977, 1.133, 19.086], [10.128, 7.883, 20.612], [9.044, 0.973, 24.268], [2.495, 9.718, 23.894], [0.868, 7.958, 18.909], [2.343, 7.982, 20.466], [3.175, 2.662, 15.927], [10.409, 0.97, 22.793], [6.601, 0.97, 24.322], [7.745, 6.22, 23.896], [8.665, 2.663, 20.177], [3.794, 7.97, 24.267], [3.389, 6.257, 20.251], [3.793, 0.971, 24.262], [4.31, 4.765, 16.175], [9.041, 4.471, 24.265], [5.159, 4.471, 22.793], [2.358, 4.524, 20.537], [9.044, 7.97, 24.269], [8.993, 9.721, 22.311], [0.88, 4.515, 19.056], [6.273, 2.72, 22.508], [3.744, 6.22, 22.31], [6.602, 7.972, 24.32], [7.556, 8.054, 20.098], [1.02, 9.719, 22.507], [1.982, 6.259, 18.704], [5.161, 0.97, 22.791], [7.747, 9.72, 23.898], [6.273, 6.222, 22.506], [8.94, 1.49, 15.456], [7.571, 0.74, 20.073], [2.555, 6.558, 15.494], [5.414, 9.622, 16.353], [7.259, 2.737, 18.716], [5.261, 3.118, 15.949], [9.585, 4.144, 14.953], [8.206, 8.055, 15.139], [10.608, 6.552, 14.75], [1.647, 8.375, 13.792], [4.795, 6.137, 18.794], [8.592, 5.749, 16.393], [10.44, 5.152, 13.449], [6.744, 4.063, 16.508], [6.088, 9.509, 14.616], [2.513, 0.925, 16.38], [9.605, 1.194, 12.795], [0.751, 0.761, 17.086], [1.527, 4.066, 14.245], [2.412, 4.64, 15.785], [9.284, 9.891, 16.381], [10.145, 2.232, 14.376], [1.794, 9.696, 18.936], [4.806, 2.948, 18.511], [5.518, 1.292, 16.598], [7.084, 10.06, 17.482]]}, "run_times": ["melt and quench of 2 cells with the learned potential PET-MAD, 64 runs (170 atoms): 2,543 to 5,488 s each on 4 vCPUs (AMD EPYC, Intel Xeon).", "r²SCAN relaxation, 128 runs (170 atoms): 110 to 845 s each on 16 vCPUs (AMD EPYC, Intel Xeon).", "HSE06 single point, 4 runs (170 atoms): 463 to 545 s each on 16 vCPUs (AMD EPYC)."]}